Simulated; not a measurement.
{"formula": "Au3Bi", "space_group": "P6_3/mmc", "property": "relaxed structure and formation energy", "method": {"name": "r²SCAN", "program": "dft", "known_error": "On compounds other than oxides and halides in our tests, it missed measured formation enthalpies by 0.06 eV per atom and volumes by 1.6% on average. Its competing phases and elements may have used any of our builds. Put on one zero, their energies agreed within 0.13 meV per atom in nine of ten, but about one magnetic run in fifty ended in another state."}, "notes": ["The values with spin–orbit coupling rest on a further run, with no atom moved. All the others leave it out. In our tests on four compounds of Pb, formation energies lay 0.12 eV per atom below measured enthalpies on average without the coupling, and 0.03 below with it.", "The hull is built from a list of measured and predicted phases of these elements, in the same method. Most of those were relaxed by a learned potential and then loosely by DFT, which in a few left the potential's cell as it was.", "In our tests the cohesive energies of 22 transition metals missed by 0.4 eV per atom on average, and a compound carries its elements' errors in proportion.", "Without spin–orbit coupling, which lowers free atoms of Tl, Pb, Bi and Po, the cohesive energy is too high.", "The states at the Fermi level are averaged over about 0.1 eV.", "The formation energy is relative to fcc Au and rhombohedral Bi."], "structure": {"cell": {"a": 6.531, "c": 4.527}, "sites": [["Au", "6h", 0.8453, 0.6906, 0.25], ["Bi", "2c", "1/3", "2/3", 0.25]], "relaxed_in": "r²SCAN", "before_relaxation": {"source": "a calculated one from the Alexandria database", "space_group": "P6_3/mmc", "cell": {"a": 6.324, "c": 4.874}, "sites": [["Au", "6h", 0.842, 0.684, 0.25], ["Bi", "2c", "1/3", "2/3", 0.25]]}}, "values": {"formation_energy_eV_per_atom": 0.074, "energy_above_hull_meV_per_atom": 80, "cohesive_energy_eV_per_atom": 3.06, "band_gap_eV": 0.0, "states_at_fermi_level_per_eV_per_atom": 0.29, "unenhanced_sommerfeld_coefficient_mJ_per_K2_per_mol_of_atoms": 0.69, "density_g_per_cm3": 15.89, "volume_Å3_per_atom": 20.9, "magnetic_order": "none", "formation_energy_with_spin_orbit_eV_per_atom": 0.139, "band_gap_with_spin_orbit_eV": 0.0, "states_at_fermi_level_with_spin_orbit_per_eV_per_atom": 0.3, "dimensions_of_bonding": 3, "is_polar": false, "nearest_neighbours_Å": {"Au–Au": 2.86, "Au–Bi": 3.03}, "neighbours": {"Au": "8 Au (4 at 2.86, 2 at 3.03 and 2 at 3.50 Å) and 4 Bi (2 at 3.03 and 2 at 3.27 Å) [anticuboctahedron]", "Bi": "12 Au (6 at 3.03 and 6 at 3.27 Å) [anticuboctahedron]"}, "lowest_mixture_of_other_formulas": [{"formula": "AuBi", "space_group": "P6_3/mmc", "share_of_atoms": 0.5, "formation_energy_eV_per_atom": -0.012, "structure_is_from": "Alexandria"}, {"formula": "Au", "share_of_atoms": 0.5}], "energy_above_that_mixture_meV_per_atom": 80}, "notes_on_the_results": {"notes": ["DFT reaches this structure both by itself and after a learned potential has taken the relaxation's first steps. No distortion of lower symmetry was looked for, except any that an order of spins or orbitals brings, so the crystal may be unstable against one.", "Another structure of this formula, one from Alexandria in space group C2/m, lies 19 meV per atom below the crystal. That structure has a formation energy of 0.055 eV per atom and 21.2 Å³ per atom, and is listed with 12 atoms in its primitive cell. On its own mesh of k-points, that structure's gap is zero in r²SCAN.", "No lower state came from starting with parallel spins."]}, "run_times": {"relaxation_and_ground_state": ["The learned potential PET-MAD, first guess at the structure, which DFT may not use (8 atoms): 12 s on 4 vCPUs (AMD EPYC).", "r²SCAN single point, 6 runs (8 atoms): from 5 s (80 k-points, spin-polarised) to 10 s (216 k-points, spin-polarised, light settings) on 4 vCPUs (AMD EPYC), summing to 44 s.", "r²SCAN relaxation, 4 runs (8 atoms): from 6 s (96 k-points, 2 steps) to 27 s (288 k-points, 7 steps) on 4 vCPUs, summing to 67 s.", "r²SCAN relaxation (8 atoms, 704 k-points, 9 steps): 9 s on 16 vCPUs (AMD EPYC).", "r²SCAN single point with band energies (8 atoms, 324 k-points, bands at 130 k-points): 16 s on 4 vCPUs (AMD EPYC).", "r²SCAN single point with density of states (8 atoms, 175 k-points, 1,400-point k-mesh for the density of states): 11 s on 4 vCPUs (AMD EPYC).", "r²SCAN+SOC single point with density of states (8 atoms, 175 k-points, 1,400-point k-mesh for the density of states): 13 s on 16 vCPUs (AMD EPYC).", "Together these used 16 vCPU-minutes."]}}